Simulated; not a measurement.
{"formula": "Na4TiSe4", "space_group": "C2/c", "property": "relaxed structure and formation energy", "method": {"name": "r²SCAN+rVV10", "program": "dft"}, "notes": ["DFT took every step of the relaxation. No distortion of lower symmetry was looked for, except any that an order of spins or orbitals brings, so the crystal may be unstable against one.", "The hull is built from a list of measured and predicted phases of these elements, in the same method. Most of those were relaxed by a learned potential and then loosely by DFT, which in a few left the potential's cell as it was.", "In our tests the cohesive energies of 22 transition metals missed by 0.4 eV per atom on average, and a compound carries its elements' errors in proportion.", "A label such as Na1 counts that element's sites, in the structure's order.", "The formation energy is relative to bcc Na, ω-Ti (lower in r²SCAN+rVV10 than its usual form) and trigonal Se.", "Our list of phases has no other structure of this formula, so none was compared.", "The gap in r²SCAN+rVV10 is typically 20 to 30% too narrow, by our tests."], "values": {"formation_energy_eV_per_atom": -1.333, "energy_above_hull_meV_per_atom": 0, "cohesive_energy_eV_per_atom": 3.58, "band_gap_eV": 2.01, "gap_is_direct": false, "least_direct_gap_eV": 2.04, "density_g_per_cm3": 3.39, "volume_Å3_per_atom": 24.83, "magnetic_order": "none", "dimensions_of_bonding": 3, "is_polar": false, "nearest_neighbours_Å": {"Ti–Se": 2.35, "Na–Se": 2.84}, "neighbours": {"Na1": "5 Se at 2.84 to 3.09 Å", "Na2": "5 Se at 2.99 to 3.24 Å [distorted NaSe₅ square pyramid]", "Na3": "5 Se at 2.94 to 3.12 Å", "Na4": "6 Se at 2.88 to 3.17 Å [NaSe₆ octahedron, uneven bonds, angles 78 to 111°]", "Na5 and Na6": "6 Se at 2.86 to 3.40 Å [NaSe₆ octahedron, uneven bonds, angles 82 to 101°]", "Na7": "6 Se at 2.96 to 3.43 Å, 1 Ti at 3.33 Å and 1 Na at 3.38 Å [distorted NaSe₆ trigonal prism; 2 more Se at 4.11 to 4.23 Å]", "Na8": "6 Se (5 at 2.86 to 3.23 and 1 at 3.75 Å), 4 Na at 3.32 to 3.62 Å and 1 Ti at 3.65 Å [1 more Se at 4.25 Å]", "Ti1 and Ti2": "4 Se at 2.35 to 2.42 Å [TiSe₄ tetrahedron, angles 105 to 117°]", "Se1 and Se3": "1 Ti at 2.38 to 2.40 Å and 5 Na at 2.90 to 3.39 Å", "Se2": "1 Ti at 2.38 Å and 6 Na (5 at 2.84 to 3.07 and 1 at 3.75 Å)", "Se4, Se5, Se7 and Se8": "1 Ti at 2.35 to 2.42 Å and 6 Na at 2.86 to 3.40 Å", "Se6": "1 Ti at 2.37 Å and 5 Na (4 at 2.88 to 3.01 and 1 at 3.43 Å)"}, "shortest_distances_of_other_pairs_Å": {"Na–Na": 3.3}, "lowest_mixture_of_other_formulas": [{"formula": "Na2TiSe3", "space_group": "C2/m", "share_of_atoms": 0.667, "formation_energy_eV_per_atom": -1.348, "structure_is_by_analogy": true}, {"formula": "Na2Se", "space_group": "Fm-3m", "share_of_atoms": 0.333, "formation_energy_eV_per_atom": -1.253, "structure_is_from": "the Materials Project"}], "energy_above_that_mixture_meV_per_atom": -16}, "measured": ["Measured: volume 25.60 Å³/atom (diffraction)."], "structure": {"cell": {"a": 27.911, "b": 7.241, "c": 21.334, "beta": 123.98}, "sites": [["Na", "8f", 0.0386, 0.0746, 0.2132], ["Na", "8f", 0.0501, 0.1945, 0.5058], ["Na", "8f", 0.0729, 0.461, 0.7774], ["Na", "8f", 0.1518, 0.2229, 0.4364], ["Na", "8f", 0.1524, 0.4773, 0.1715], ["Na", "8f", 0.1668, 0.0122, 0.6884], ["Na", "8f", 0.1718, 0.2872, 0.0244], ["Na", "8f", 0.1847, 0.1261, 0.8658], ["Ti", "8f", 0.0286, 0.3048, 0.9053], ["Ti", "8f", 0.2398, 0.4135, 0.3706], ["Se", "8f", 0.0354, 0.3853, 0.3718], ["Se", "8f", 0.0715, 0.2321, 0.6627], ["Se", "8f", 0.0713, 0.2458, 0.0358], ["Se", "8f", 0.0777, 0.1208, 0.8636], ["Se", "8f", 0.1514, 0.2435, 0.2876], ["Se", "8f", 0.1773, 0.2706, 0.5863], ["Se", "8f", 0.2379, 0.4843, 0.974], ["Se", "8f", 0.2445, 0.3116, 0.8105]], "relaxed_in": "r²SCAN+rVV10", "before_relaxation": {"source": "a calculated one from the Materials Project", "space_group": "C2/c", "cell": {"a": 28.254, "b": 7.407, "c": 21.711, "beta": 123.71}, "sites": [["Na", "8f", 0.0384, 0.0778, 0.211], ["Na", "8f", 0.0489, 0.2362, 0.5071], ["Na", "8f", 0.0726, 0.4574, 0.7768], ["Na", "8f", 0.151, 0.2307, 0.4367], ["Na", "8f", 0.1553, 0.4775, 0.1737], ["Na", "8f", 0.1645, 0.009, 0.6845], ["Na", "8f", 0.1703, 0.2632, 0.0201], ["Na", "8f", 0.1851, 0.1175, 0.864], ["Ti", "8f", 0.0284, 0.3031, 0.9032], ["Ti", "8f", 0.2401, 0.4148, 0.3719], ["Se", "8f", 0.0346, 0.3908, 0.3698], ["Se", "8f", 0.0713, 0.2318, 0.663], ["Se", "8f", 0.0711, 0.2601, 0.0328], ["Se", "8f", 0.0771, 0.1182, 0.8625], ["Se", "8f", 0.1523, 0.2482, 0.2885], ["Se", "8f", 0.1777, 0.2652, 0.5872], ["Se", "8f", 0.2392, 0.4848, 0.9756], ["Se", "8f", 0.2452, 0.3146, 0.8128]]}}, "notes_on_the_results": {"notes": ["Through its 5 to 6 Se, each Na shares faces with 0 to 5 Na, edges with 3 to 7 Na and 1 to 2 Ti, and corners with 9 to 12 Na (Na–Se–Na 85 to 165°) and 1 to 4 Ti. Through its 4 Se, Ti1 shares edges with 5 Na, and corners with 12 Na. Through its 4 Se, Ti2 shares edges with 6 Na, and corners with 11 Na.", "Started from a learned potential's guess instead, DFT ends with 8 of the 72 atoms over 0.15 Å from the places that are given, by up to 0.57 Å for Na. That is 30 meV higher for all 72 atoms together.", "No moments survive from a start with parallel spins.", "The band gap is indirect, from the zone-boundary point k = (1, 0, 0) to the zone-boundary point k = (0.5, 0.5, 0). The least direct gap lies at Γ. Here k is in the reciprocal axes of the conventional cell."], "on_the_method": {"known_error": "On compounds with a large volume per atom in our tests, it missed measured formation enthalpies by 0.06 eV per atom and volumes by 1.7% on average. Its competing phases and elements may have used any of our builds. Put on one zero, their energies agreed within 0.13 meV per atom in nine of ten, but about one magnetic run in fifty ended in another state."}}, "run_times": {"relaxation_and_ground_state": ["The learned potential PET-MAD, first guess at the structure, which DFT may not use (72 atoms): 16 s on 4 vCPUs (Intel Xeon).", "r²SCAN+rVV10 single point, 4 runs (72 atoms): from 31 s to 62 s (both of those: 9 k-points, spin-polarised) on 16 vCPUs, summing to 2.8 min.", "r²SCAN+rVV10 relaxation, 2 runs (72 atoms): 30 s (12 k-points, 4 steps) and 40 s (9 k-points, 6 steps) on 16 vCPUs (AMD EPYC).", "r²SCAN+rVV10 relaxation (72 atoms, 5 k-points, 5 steps): 93 s on 4 vCPUs (Intel Xeon 6975P-C).", "r²SCAN+rVV10 single point with band energies, 2 runs (72 atoms, 12 k-points): 37 s (bands at 17 k-points) and 47 s (bands at 28 k-points) on 16 vCPUs (AMD EPYC).", "Together these used 93 vCPU-minutes."]}}